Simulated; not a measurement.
{"material": "amorphous SiO₂/largely crystalline HfO₂ with an oxide layer of 50% Al and 50% La", "family": "dipole layers between amorphous silica and largely crystalline hafnia", "design": {"dopant": "Al", "codopant": "La", "share": 50}, "added_cations_1e14_per_cm2": {"Al": 3.63, "La": 3.63}, "method": "Learned potentials made this structure. NEP89 quenched the two films, and PET-MAD relaxed them, and then, with every mass set to 25 u, melted the middle of the stack at 5000 K, held it at 3200 K for 4.5 ps, cooled it to 1400 K in 9 ps and then to 100 K, and relaxed it. r²SCAN at 500 eV (PAW, Γ point, dipole correction) then relaxed it for up to 12 steps, towards 0.12 eV/Å. Atoms tagged 0 stayed where the potentials put them, and those tagged 2 moved as one body. The undoped stacks' and crystalline oxides' values were calculated beforehand in the DFT code, with the same PAW files. A threshold shift is the vacuum step of a blank, which is the same stack with a layer of HfO₂, less this stack's.", "check_against_measurements": "This method missed its check: for six elements, differences between mean shifts were 0.32 V off, where 0.25 was allowed and predicting no change gives 0.44. That supports a large change's direction, and not its size. The other quantities are unchecked. Measured with Al alone, in other stacks: +40 mV for each 10¹⁴/cm² (Suarez-Segovia et al., IEEE Electron Device Letters), and +0.12 V for 0.56 nm of its oxide (Zheng et al., IEEE Transactions on Electron Devices, 2022).", "limits": "There is no silicon channel, gate metal or fixed charge, and the layer was put at the interface by hand. The potentials have no explicit long-range electrostatics. PET-MAD's energies favour large dipoles more than r²SCAN's do, so it probably exaggerates differences between layers. The slab's free faces can set its gap. The melt's height is fixed by an assumed volume for each oxide, which the added thickness mostly repeats.", "note": "This is one small glass. Its step scatters from glass to glass by 0.6 to 1.2 V, depending on the layer, so only the mean of many is a prediction. A state's shares are as the DFT code divides it among the atoms, and another division would give other shares.", "zero_of_the_shifts": "The blank only adds HfO₂ to HfO₂, which should shift nothing, yet its vacuum step lies 0.26 ± 0.05 V from that of the stack with no layer, for an unknown cause. So the zero of these shifts is unsure by about that much, and those from the blank were mostly more negative than the measured ones.", "threshold_shift_of_all_cells_V": {"mean": -0.405, "standard_error": 0.08, "cells": 128, "mean_from_the_stack_with_no_layer": -0.14}, "r2SCAN": {"vacuum_step_hafnia_less_silica_eV": -1.605, "slab_gap_eV": 4.186, "highest_filled_state_shares": {"O": 0.93, "Si": 0.0, "Hf": 0.02, "La": 0.03, "Al": 0.01}, "lowest_empty_state_shares": {"O": 0.39, "Si": 0.0, "Hf": 0.61, "La": 0.0, "Al": 0.0}, "threshold_shift_V": -0.075, "largest_force_left_eV_per_angstrom": 0.045, "dopants": {"Al": {"effective_coordination_number": 3.94, "oxygen_bond_angstrom": 1.773, "share_of_its_oxygens_on_Si": 0.56, "share_of_its_oxygens_on_Hf": 0.38}, "La": {"effective_coordination_number": 5.46, "oxygen_bond_angstrom": 2.454, "share_of_its_oxygens_on_Si": 0.65, "share_of_its_oxygens_on_Hf": 0.48}}, "Si_O_Si_bridges": 39, "oxygens_on_one_Si": 18, "O_O_bonds": 0}, "structure_from_the_learned_potentials": {"cell_angstrom": [10.5, 10.5, 29.0], "elements": "O O Si O O Si O Si Si O O O Si O O O O O O O O O O Si O O O O O Si Si O Si Si O O O O Si O O O O Si Si O Si Si Si O O Si Si O Si O O O Si O O O Si O Si O O Si O O O Si O O Hf O O O Hf O Hf O O O O O O Hf O O Hf O O O O O Hf O Hf O Hf O Hf O Hf Hf O Hf Hf Hf O Hf O O Hf O O Hf O Hf O Hf O O O O O O O O Hf Hf O Hf O O O O Hf O Hf O O O O La Al O O La O Al O Al O O O O O Al O O La La", "tags": "10111001000001111011110001100110010111100010001010000010110100100001101012122121121112211211112112221122221222212121212211221221111211122221121211111111111111111111", "positions_angstrom": [[6.71, 6.58, 10.792], [4.267, 9.809, 8.704], [3.944, 1.578, 11.419], [3.405, 5.973, 19.02], [4.619, 2.959, 11.787], [1.011, 0.326, 6.657], [6.202, 9.382, 6.784], [5.941, 9.966, 10.835], [4.406, 6.244, 7.126], [1.91, 1.123, 5.556], [3.037, 5.492, 7.517], [6.726, 3.792, 5.096], [10.164, 8.204, 6.544], [1.155, 6.506, 9.876], [4.678, 8.591, 14.667], [0.319, 4.197, 13.993], [7.663, 2.22, 11.609], [7.624, 4.59, 7.514], [1.942, 9.877, 10.514], [5.004, 8.666, 10.754], [5.079, 0.398, 11.892], [3.423, 1.337, 9.889], [8.337, 10.475, 7.775], [10.288, 6.881, 9.086], [7.386, 8.302, 8.823], [2.071, 4.116, 9.308], [7.42, 9.228, 11.229], [5.408, 3.419, 7.378], [9.9, 5.67, 8.08], [1.526, 10.413, 12.048], [8.675, 7.349, 14.49], [10.489, 1.35, 7.363], [3.357, 1.663, 6.082], [2.2, 5.348, 10.408], [8.288, 2.269, 6.443], [1.682, 4.671, 11.785], [5.328, 6.644, 12.953], [3.815, 4.891, 16.399], [7.686, 7.791, 10.33], [9.252, 4.658, 5.592], [2.946, 2.609, 7.363], [0.332, 9.541, 5.931], [2.653, 1.136, 12.367], [2.288, 4.052, 7.692], [7.985, 3.82, 6.124], [8.599, 2.178, 9.078], [7.295, 2.096, 10.05], [4.647, 9.438, 7.163], [2.825, 10.438, 9.249], [0.233, 6.815, 5.909], [1.908, 10.267, 7.881], [6.268, 4.406, 8.367], [8.918, 1.454, 7.681], [4.84, 5.424, 5.76], [4.106, 3.882, 15.155], [10.433, 8.205, 8.159], [1.95, 9.308, 13.177], [6.518, 3.574, 9.749], [7.622, 9.087, 7.438], [9.201, 7.216, 10.271], [4.16, 0.255, 6.31], [5.475, 5.844, 8.334], [1.677, 4.851, 13.404], [4.175, 7.852, 6.916], [10.364, 5.351, 6.548], [8.543, 8.26, 6.385], [1.026, 4.237, 6.691], [5.802, 7.532, 14.234], [6.001, 6.683, 15.6], [4.233, 2.712, 5.166], [6.452, 0.7, 9.81], [5.255, 3.833, 5.781], [8.517, 2.9, 19.087], [6.689, 0.786, 23.843], [6.618, 2.296, 19.636], [6.692, 4.286, 23.853], [1.438, 0.784, 23.844], [7.844, 0.509, 19.445], [2.733, 9.527, 23.475], [5.231, 9.472, 18.301], [9.323, 1.072, 18.257], [9.459, 2.534, 22.084], [5.449, 0.779, 20.34], [2.953, 4.029, 14.037], [8.343, 5.748, 14.25], [9.13, 7.786, 23.896], [6.737, 6.033, 21.892], [7.348, 5.696, 16.735], [5.826, 4.232, 20.016], [6.734, 9.536, 21.886], [1.604, 6.229, 19.696], [0.247, 0.817, 20.214], [10.381, 9.737, 18.114], [0.474, 6.015, 18.011], [6.738, 2.543, 21.89], [1.37, 8.156, 15.776], [9.812, 4.268, 18.299], [1.486, 6.03, 21.892], [2.736, 2.53, 23.477], [6.69, 7.787, 23.845], [6.54, 9.462, 19.786], [4.318, 2.349, 15.678], [7.985, 9.533, 23.47], [4.206, 9.529, 22.084], [0.072, 0.784, 22.37], [7.986, 2.532, 23.474], [2.733, 0.549, 19.231], [7.986, 6.033, 23.477], [2.734, 6.028, 23.479], [0.071, 7.783, 22.371], [3.879, 7.78, 23.902], [4.563, 4.517, 18.245], [3.884, 4.278, 23.904], [9.11, 4.43, 16.416], [5.32, 7.78, 22.374], [0.02, 0.406, 12.297], [4.208, 6.031, 22.091], [6.594, 2.304, 15.811], [1.438, 7.78, 23.847], [0.075, 4.284, 22.374], [0.603, 4.337, 20.067], [1.293, 9.611, 19.7], [9.13, 0.781, 23.895], [9.457, 9.534, 22.078], [1.837, 6.409, 13.732], [3.878, 0.775, 23.897], [1.488, 2.54, 21.89], [8.91, 7.387, 16.158], [8.31, 5.585, 18.595], [3.239, 3.254, 19.02], [6.893, 6.387, 19.824], [5.325, 4.283, 22.378], [5.524, 1.793, 17.977], [1.688, 2.376, 19.705], [6.358, 0.814, 14.536], [4.211, 2.533, 22.09], [1.484, 9.531, 21.888], [9.134, 4.281, 23.898], [5.32, 0.781, 22.372], [7.902, 8.048, 19.5], [0.177, 7.901, 17.232], [1.441, 4.283, 23.852], [7.331, 8.182, 14.016], [9.458, 6.033, 22.088], [5.858, 6.313, 18.093], [4.0, 7.905, 16.99], [1.177, 7.963, 14.011], [5.636, 4.019, 14.542], [9.923, 8.026, 13.77], [6.394, 4.228, 12.448], [0.415, 2.473, 18.102], [9.253, 4.23, 14.66], [8.244, 1.373, 16.667], [4.251, 0.476, 18.109], [1.992, 8.141, 18.442], [8.104, 2.928, 14.296], [3.673, 6.002, 10.65], [5.465, 7.751, 20.358], [3.527, 10.282, 16.641], [4.986, 7.001, 11.215], [0.43, 7.807, 20.316], [6.409, 4.005, 17.108], [3.982, 0.287, 14.489], [8.425, 0.708, 13.235]]}, "structure_after_r2SCAN": {"cell_angstrom": [10.5, 10.5, 29.0], "elements": "O O Si O O Si O Si Si O O O Si O O O O O O O O O O Si O O O O O Si Si O Si Si O O O O Si O O O O Si Si O Si Si Si O O Si Si O Si O O O Si O O O Si O Si O O Si O O O Si O O Hf O O O Hf O Hf O O O O O O Hf O O Hf O O O O O Hf O Hf O Hf O Hf O Hf Hf O Hf Hf Hf O Hf O O Hf O O Hf O Hf O Hf O O O O O O O O Hf Hf O Hf O O O O Hf O Hf O O O O La Al O O La O Al O Al O O O O O Al O O La La", "tags": "10111001000001111011110001100110010111100010001010000010110100100001101012122121121112211211112112221122221222212121212211221221111211122221121211111111111111111111", "positions_angstrom": [[6.71, 6.564, 10.754], [4.267, 9.809, 8.704], [3.906, 1.587, 11.375], [3.428, 5.88, 18.893], [4.593, 2.957, 11.74], [1.011, 0.326, 6.657], [6.202, 9.382, 6.784], [5.905, 9.954, 10.78], [4.406, 6.244, 7.126], [1.91, 1.123, 5.556], [3.037, 5.492, 7.517], [6.726, 3.792, 5.096], [10.164, 8.204, 6.544], [1.152, 6.501, 9.869], [4.69, 8.521, 14.582], [0.324, 4.122, 13.924], [7.635, 2.151, 11.572], [7.624, 4.59, 7.514], [1.951, 9.842, 10.484], [4.994, 8.635, 10.732], [5.031, 0.391, 11.818], [3.382, 1.352, 9.848], [8.337, 10.475, 7.775], [10.288, 6.881, 9.086], [7.386, 8.302, 8.823], [2.05, 4.098, 9.29], [7.393, 9.235, 11.206], [5.408, 3.419, 7.378], [9.9, 5.67, 8.08], [1.521, 10.381, 11.999], [8.683, 7.278, 14.378], [10.489, 1.35, 7.363], [3.357, 1.663, 6.082], [2.188, 5.327, 10.378], [8.288, 2.269, 6.443], [1.658, 4.601, 11.719], [5.315, 6.574, 12.886], [3.827, 4.829, 16.297], [7.681, 7.788, 10.322], [9.252, 4.658, 5.592], [2.946, 2.609, 7.363], [0.332, 9.541, 5.931], [2.621, 1.123, 12.324], [2.288, 4.052, 7.692], [7.985, 3.82, 6.124], [8.599, 2.178, 9.078], [7.274, 2.062, 10.016], [4.647, 9.438, 7.163], [2.821, 10.435, 9.235], [0.233, 6.815, 5.909], [1.908, 10.267, 7.881], [6.268, 4.406, 8.367], [8.918, 1.454, 7.681], [4.84, 5.424, 5.76], [4.11, 3.823, 15.048], [10.433, 8.205, 8.159], [1.95, 9.276, 13.124], [6.508, 3.547, 9.733], [7.622, 9.087, 7.438], [9.2, 7.219, 10.27], [4.16, 0.255, 6.31], [5.475, 5.844, 8.334], [1.667, 4.791, 13.328], [4.175, 7.852, 6.916], [10.364, 5.351, 6.548], [8.543, 8.26, 6.385], [1.026, 4.237, 6.691], [5.812, 7.46, 14.15], [6.03, 6.604, 15.504], [4.233, 2.712, 5.166], [6.426, 0.68, 9.748], [5.255, 3.833, 5.781], [8.549, 2.804, 18.943], [6.743, 0.699, 23.712], [6.659, 2.208, 19.507], [6.746, 4.198, 23.722], [1.492, 0.697, 23.713], [7.876, 0.425, 19.3], [2.787, 9.439, 23.344], [5.267, 9.399, 18.177], [9.352, 0.989, 18.109], [9.513, 2.447, 21.953], [5.49, 0.686, 20.211], [2.944, 3.983, 13.955], [8.367, 5.677, 14.118], [9.184, 7.699, 23.765], [6.791, 5.945, 21.76], [7.368, 5.611, 16.636], [5.847, 4.144, 19.901], [6.788, 9.449, 21.755], [1.629, 6.144, 19.56], [0.271, 0.731, 20.088], [10.402, 9.656, 17.979], [0.499, 5.923, 17.881], [6.792, 2.455, 21.758], [1.352, 8.084, 15.672], [9.843, 4.182, 18.172], [1.54, 5.943, 21.76], [2.79, 2.443, 23.346], [6.744, 7.7, 23.714], [6.588, 9.376, 19.648], [4.322, 2.294, 15.576], [8.039, 9.445, 23.339], [4.26, 9.441, 21.953], [0.126, 0.697, 22.239], [8.04, 2.445, 23.343], [2.757, 0.462, 19.131], [8.04, 5.946, 23.346], [2.788, 5.941, 23.348], [0.125, 7.696, 22.24], [3.933, 7.693, 23.771], [4.584, 4.417, 18.126], [3.938, 4.191, 23.772], [9.128, 4.362, 16.304], [5.374, 7.693, 22.243], [0.005, 0.341, 12.22], [4.262, 5.943, 21.96], [6.603, 2.228, 15.692], [1.492, 7.693, 23.716], [0.129, 4.196, 22.243], [0.625, 4.248, 19.946], [1.312, 9.528, 19.565], [9.184, 0.693, 23.764], [9.511, 9.447, 21.947], [1.816, 6.356, 13.623], [3.932, 0.688, 23.766], [1.542, 2.453, 21.759], [8.915, 7.31, 16.043], [8.339, 5.477, 18.499], [3.25, 3.166, 18.9], [6.917, 6.299, 19.696], [5.379, 4.195, 22.247], [5.534, 1.719, 17.87], [1.698, 2.291, 19.57], [6.342, 0.73, 14.445], [4.265, 2.446, 21.959], [1.538, 9.444, 21.757], [9.188, 4.194, 23.766], [5.374, 0.693, 22.241], [7.927, 7.952, 19.323], [0.18, 7.81, 17.125], [1.495, 4.196, 23.721], [7.336, 8.107, 13.909], [9.512, 5.946, 21.956], [5.879, 6.215, 17.981], [4.027, 7.818, 16.894], [1.171, 7.91, 13.912], [5.636, 3.971, 14.445], [9.919, 7.984, 13.664], [6.426, 4.199, 12.372], [0.445, 2.39, 17.96], [9.253, 4.154, 14.558], [8.273, 1.269, 16.525], [4.271, 0.392, 18.014], [2.006, 8.041, 18.33], [8.09, 2.868, 14.219], [3.658, 5.976, 10.606], [5.508, 7.676, 20.234], [3.52, 10.202, 16.563], [4.974, 6.965, 11.162], [0.451, 7.72, 20.189], [6.43, 3.916, 16.99], [3.962, 0.218, 14.412], [8.402, 0.582, 13.155]]}, "run_times": ["melt and quench of 2 cells with the learned potential PET-MAD, 64 runs (164 atoms): 2,289 to 4,539 s each on 4 vCPUs (AMD EPYC, Intel Xeon).", "r²SCAN relaxation, 128 runs (164 atoms): 127 to 995 s each on 16 vCPUs (AMD EPYC, Intel Xeon).", "HSE06 single point, 4 runs (164 atoms): 463 to 758 s each on 16 vCPUs (AMD EPYC)."]}